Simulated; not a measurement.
{"formula": "AgFeP2O7", "space_group": "P2_1/c", "property": "electronic permittivity and Born charges", "method": {"name": "HSE06 perturbation theory, with the ions held, on the structure from r²SCAN+U (U = 2.5 eV on Fe), in its magnetic order", "program": "dft", "known_error": "In our tests of HSE06 on 15 magnetic insulators, beside four in which it gave no value or didn't finish, the electronic permittivity was typically 6% from the measured one, and no crystal's mean error was much over 10%, except in two compounds of Eu, whose values were 20 and 51% too high."}, "notes": ["The indices and the reflectance, at normal incidence, hold well below the gap and above the vibrations, and the polarisability is by Clausius and Mossotti's relation. A single permittivity is a mean over directions, and the single index and the reflectance follow from the mean electronic permittivity. The principal indices are listed lowest first, and the birefringence is their spread.", "Tensors have x along a and y in the plane of a and b, and a Born tensor is that of the atom at its site's listed position, with a row for each direction of the field. An element's sites are numbered in the structure's order.", "The structure's stability wasn't tested in HSE06.", "The remaining notes are on the crystal's structure and ground state.", "In our tests on oxides, the gap in r²SCAN with a U missed measured ones by 0.5 eV on average, and was about as often too wide as too narrow.", "r²SCAN+U can choose the wrong magnetic order, or give one to a crystal that really has none."], "values": {"electronic_permittivity": 3.3, "refractive_index": 1.82, "principal_refractive_indices": [1.802, 1.818, 1.826], "birefringence": 0.024, "reflectance_below_the_gap": 0.084, "electronic_polarisability_Å3_per_formula_unit": 13.6, "electronic_permittivity_tensor": [[3.27, 0, -0.04], [0, 3.3, 0], [-0.04, 0, 3.31]], "born_charges_e": [{"site": "Ag", "mean": 1.38, "tensor": [[1.57, 0.02, -0.09], [0.04, 1.36, 0.04], [-0.12, 0.15, 1.23]]}, {"site": "Fe", "mean": 4.06, "tensor": [[3.93, 0.04, -0.11], [-0.02, 4.08, -0.56], [0.13, 0.42, 4.18]]}, {"site": "P1", "mean": 3.96, "tensor": [[3.77, 0.44, 0.27], [0.54, 3.95, -0.4], [-0.08, -0.03, 4.16]]}, {"site": "P2", "mean": 4.12, "tensor": [[4.08, -0.22, -0.03], [-0.3, 3.98, 0.41], [-0.26, 0.18, 4.3]]}, {"site": "O1", "mean": -1.96, "tensor": [[-2.26, -0.79, -0.79], [-0.61, -1.73, -0.71], [-0.57, -0.68, -1.88]]}, {"site": "O2", "mean": -1.92, "tensor": [[-1.66, 0.22, 0.23], [0.24, -2.38, -0.78], [0.26, -0.59, -1.71]]}, {"site": "O3", "mean": -1.89, "tensor": [[-1.11, -0.13, 0.34], [-0.2, -1.88, 0.67], [0.39, 0.59, -2.7]]}, {"site": "O4", "mean": -1.95, "tensor": [[-1.09, 0, -0.19], [-0.05, -1.86, -0.73], [-0.2, -0.76, -2.9]]}, {"site": "O5", "mean": -2.03, "tensor": [[-2.09, -1.02, 0.78], [-0.98, -2.19, 0.79], [0.85, 0.71, -1.81]]}, {"site": "O6", "mean": -1.93, "tensor": [[-3.29, -0.3, -0.08], [-0.4, -1.35, -0.09], [-0.02, -0.07, -1.16]]}, {"site": "O7", "mean": -1.85, "tensor": [[-1.86, 0.34, -0.33], [0.39, -1.97, 0.7], [-0.37, 0.63, -1.72]]}]}, "structure": {"cell": {"a": 7.362, "b": 8.016, "c": 9.606, "beta": 111.85}, "sites": [["Ag", "4e", 0.2009, 0.0259, 0.1841], ["Fe", "4e", 0.2405, 0.008, 0.7478], ["P", "4e", 0.1754, 0.7079, 0.9521], ["P", "4e", 0.4235, 0.2465, 0.0428], ["O", "4e", 0.0366, 0.5843, 0.8456], ["O", "4e", 0.141, 0.6114, 0.3962], ["O", "4e", 0.1879, 0.6973, 0.113], ["O", "4e", 0.311, 0.2094, 0.8785], ["O", "4e", 0.3133, 0.1336, 0.6028], ["O", "4e", 0.3821, 0.6536, 0.9446], ["O", "4e", 0.4887, 0.0892, 0.1393]], "relaxed_in": "r²SCAN+U (U = 2.5 eV on Fe)", "starting_structure": "a measured one from the Crystallography Open Database"}, "ground_state": {"method": "r²SCAN+U", "program": "dft", "energy_above_hull_meV_per_atom": 0, "magnetic_order": "antiferromagnetic"}, "run_times": {"this_property": ["HSE06 single point (44 atoms, 12 k-points, spin-polarised): 86 s on 16 vCPUs (AMD EPYC).", "HSE06 DFPT permittivity and Born charges with their ground state (44 atoms, 12 k-points, spin-polarised): 39 min on 32 vCPUs (AMD EPYC).", "Together these used 21 vCPU-hours."]}}